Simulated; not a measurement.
{"formula": "Y4Si2O7S3", "space_group": "I4_1/amd", "property": "point defect", "of": {"defect": "Mg on Y's site", "site": ["Y", "16h", 0, 0.0136, 0.3409]}, "method": {"name": "r²SCAN supercell at one k-point, searched from several starting structures in PBEsol, relaxed in VASP, given its energies by single points in our DFT code, corrected for its size, and set against HSE06's band edges", "program": "VASP 6.6.1 for the supercells' structures, with our DFT code for their energies, our DFT code for the band edges and the permittivity, and pydefect 0.10.1 for the correction", "known_error": "Twenty-four acceptors' levels were 0.26 eV from measured ones on average, and mostly too deep, and localised holes were up to 0.8 eV too deep; formation energies were 0.5 eV off for Schottky and Frenkel pairs, nearly all in halides, and a like calculation of neutral oxygen vacancies was 0.8 eV off. All those tests but the oxygen vacancies' had VASP's energies for the supercells, and not our DFT code's. The cells weren't relaxed again in our DFT code, which would usually change the energies only slightly. A capture's relaxation and emission peak are more sensitive to that."}, "notes": ["Charges from +1 to −1 were calculated, in a supercell of 64 atoms whose images lie 10.7 Å apart. There, at one mean-value k-point, away from Γ, VASP relaxed twelve defect structures with PBEsol, and then, with r²SCAN, the best at each charge that the defect held. A relaxation stops, often at its first step in the second functional, once it is predicted to gain under 4 meV more in the first or 8 meV in the second, and that gain is counted. One that runs out of steps may have up to 50 meV left. The size correction (after Kumagai and Oba) uses a static permittivity of 16.4 to 19.5 by axis. Of two sites it is on the one that is lowest at a charge of −1, by 0.33 eV in PBEsol. Its other charges were started only there, and on another site its levels may differ.", "The remaining notes are on the crystal's structure and ground state.", "The gap in r²SCAN is typically 20 to 30% too narrow, by our tests."], "caution": "Some of these results are doubtful; see the notes after them.", "values": {"host_band_gap_eV": 3.53, "stable_charges": [0, -1], "further_charges_may_be_stable": true, "transition_levels": [{"charges": "0/-1", "above_valence_band_eV": 0.92, "below_conduction_band_eV": 2.61, "kind": "hole localised at the defect"}], "formation_energy_with_fermi_level_at_valence_band_top_eV": {"0": 1.19, "-1": 2.12}, "formation_energy_with_fermi_level_in_mid_gap_eV": 0.35, "growth_for_these_energies": {"favours_the_defect": "most", "chemical_potentials_from_elements_at_0_K_eV": {"Mg": -3.42, "Y": -6.02}, "in_equilibrium_with": ["elemental S", "solid Y₂S₃ (structure by analogy)", "solid Mg₂SiO₄ from the Materials Project", "solid MgSiO₃ from the Materials Project"]}, "unpaired_electrons": {"0": 1, "-1": 0}, "capture_of_a_carrier": {"charge_before": 0, "captures": "electron", "zero_phonon_line_eV": 2.61, "relaxation_energy_eV": 0.79, "mean_phonon_energy_meV": 58, "huang_rhys_factor": null, "classical_barrier_to_nonradiative_capture_eV": 1.05, "emission_peak_if_radiative_eV": 1.82, "emission_width_at_300_K_eV": 0.56}}, "structure": {"origin_choice": 2, "cell": {"a": 11.674, "c": 13.638}, "sites": [["Y", "16g", 0.1718, 0.4218, 0.875], ["Y", "16h", 0, 0.0136, 0.3409], ["Si", "16h", 0, 0.1249, 0.0961], ["O", "8e", 0, 0.25, 0.1482], ["O", "16h", 0, 0.0178, 0.1738], ["O", "32i", 0.1224, 0.1089, 0.0415], ["S", "4a", 0, 0.75, 0.125], ["S", "4b", 0, 0.25, 0.375], ["S", "16f", 0.3535, 0, 0]], "relaxed_in": "r²SCAN", "starting_structure": "a measured one from the Crystallography Open Database"}, "ground_state": {"method": "r²SCAN", "program": "our DFT code", "energy_above_hull_meV_per_atom": 0, "magnetic_order": "none"}, "notes_on_the_results": {"notes": ["Aligned by the mean electrostatic potential, HSE06's valence-band top lies 0.43 eV below r²SCAN's, and its conduction-band bottom 0.13 eV above r²SCAN's, whose gap is 2.97 eV with the supercell's settings. Unless it is said below, a deep level stays put while those edges move, so its depth changes by that edge's shift.", "The formation energies and levels are from single points in our DFT code with r²SCAN, at the same k-point, on the structures that VASP relaxed: the perfect cell's and the defect's at charges of +1 and −1, and also as the trapped hole distorts it. The elements' energies are our DFT code's too, as the chemical potentials are. The structures, the spins, the orbitals that decide which states count and the relaxation that follows a capture are VASP's. So are r²SCAN's own gap and band edges above, and the energy by which the perfect crystal traps a carrier, which therefore compares only roughly with the energies here.", "At the level (0/−1) the hole is localised on a single S (one with 4 Y neighbours). Its energy is taken from the orbital that it empties, in the distorted cell with that orbital filled, since r²SCAN would spread it out, and moves with the valence-band top from r²SCAN to HSE06. It isn't known whether the defect can turn positive, since no starting structure put a second hole into the first one's distortion.", "At a charge of −1, it has 2 O at 2.06 to 2.22 Å and 3 S at 2.62 to 2.73 Å, where Y had 3 O at 2.28 to 2.43 Å and 3 S at 2.77 to 2.80 Å (of which 1 O is now 3.29 Å away and 1 S is now 3.23 Å away), and lies 0.6 Å off the site. At a charge of 0 the defect has the localised hole. 72% of its orbital is on one S. The S's 4 bonds to Y, of 2.80 to 2.86 Å, lengthen by between 0.07 and 0.10 Å. Farther out, one Mg at 4.28 Å moves most, by 0.75 Å.", "At a charge of 0 the defect can capture an electron from the conduction-band bottom, which frees 2.61 eV. The atoms then move, by 5.7 amu^½ Å in mass-weighted distance, and give 0.79 eV to phonons, so the emission peaks at 1.82 eV. Of that relaxation, 0.34 eV is the correction for the cell's size, mostly for the ions' polarisation beyond it. The motion and its forces are only those within the cell. By the forces that set off that motion, the phonons' mean energy is 58 meV, and so the Huang–Rhys factor is 14. That makes the band 0.50 eV wide at half its height in the cold, and 0.56 eV at 300 K. The two states' parabolas cross 1.1 eV up, which is the classical barrier to capture without light. Any error in HSE06's gap passes into these energies. Stiff modes rule the phonons' mean energy, and far softer ones the atoms' motion, so that Huang–Rhys factor can't be trusted. In our tests in GaN, this method's emission peaks were 0.15 to 0.9 eV too low.", "By this method a hole also traps itself in the perfect crystal, by 0.71 eV, so no more than the rest of its depth binds it to the defect.", "With the Fermi level at the valence-band top, the formation energy is 2.66 eV at a charge of +1. By these runs that charge is never stable, and in a larger cell the defect may not keep it.", "O₂ is taken as no richer than at 1000 K and 1 bar, and all else is at 0 K. With the Fermi level less than 1.42 eV below the conduction-band bottom its energy is below zero, so it would form until it had pushed the Fermi level back.", "Only the nearest neighbours are listed, so longer bonds may be left out. HSE06 often makes so wide a gap too narrow, by a few tenths of an eV or, in the widest, by over 2 eV, so levels may lie further from one edge or both than is given, and one just inside the true gap may be missed. The edges' error also passes into the formation energies of charged states, and of those with a shallow or localised carrier."]}, "run_times": {"this_property": ["Our DFT code, r²SCAN single point (64 atoms, 16 k-points): 24 s on 4 vCPUs (Intel Xeon 6975P-C).", "Our DFT code, HSE06 single point with band energies (64 atoms, 16 k-points, bands at 1 k-point): 4.5 min on 32 vCPUs (AMD EPYC).", "Our DFT code, r²SCAN single point with band energies (64 atoms, 3×3×3 k-mesh, bands at 4 k-points): 14 s on 16 vCPUs (AMD EPYC).", "Our DFT code, r²SCAN DFPT Γ-point phonons, permittivity and Born charges with their ground state (64 atoms, 16 k-points, further k-points of its own for the field's response): 3.7 min on 16 vCPUs (AMD EPYC).", "pydefect, finite-size charge corrections, 25 runs: 2 to 3 s each on 4 vCPUs (AMD EPYC), summing to 56 s.", "Our DFT code, r²SCAN single point, 4 runs (64 atoms, 1 k-point): from 14 s to 41 s (both of those: charged cell) on 4 vCPUs (Intel Xeon), summing to 1.8 min.", "Our DFT code, r²SCAN single point with band energies (64 atoms, 3×3×3 k-mesh, bands at 11 k-points): 77 s on 4 vCPUs (Intel Xeon).", "Its runs, timed or not, include those on the perfect crystal, and any on an element, but not those behind its hull of competing phases."]}}